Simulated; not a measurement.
{"formula": "BiZn2SbO6", "space_group": "R3", "property": "Pockels effect", "method": {"name": "r²SCAN perturbation theory for χ⁽²⁾, the Raman tensors, the Born charges and the vibrations at Γ, in a clamped cell at 0 K and at low optical frequency", "program": "The DFT code, with our own scripts for combining those by Veithen, Gonze and Ghosez's formula", "known_error": "In our tests on ten bulk crystals with gaps over 1.5 eV in r²SCAN, a main entry was typically 16% from the measured one and 0.6 to 1.3 times it, but three or four times off against films of AlN and GaN, and other entries were rougher."}, "notes": ["r is in Voigt's notation, with x along a and z along c. Symmetry gives the entries that aren't listed, and all change sign in the inverted crystal.", "Each largest value is over all polarisations of the light and directions of the field. The field's sense, which isn't given, is the one that makes r positive, and its parts' signs follow that.", "A field E changes the refractive index n by −n³rE/2.", "r²SCAN can make the gap of an oxide of Zn far too narrow and the electrons' response too large, as in our tests it made ZnO's d₃₃ three times what Zu et al. (arXiv:2304.14532) measured.", "Where a cation has a lone pair, as Pb, Bi and Sn can, r²SCAN can greatly overstate the polar distortion, as it did in PbTiO₃ and Sn₂P₂S₆.", "The tests that give the known error had no compound of Bi.", "The values leave out spin–orbit coupling.", "The remaining notes are on the crystal's structure and ground state.", "With spin–orbit coupling a gap in r²SCAN is usually too narrow, so it needn't be nearer the real one than the gap without."], "values": {"largest_r_pm_per_V": 24.0, "largest_n3r_pm_per_V": 242, "largest_n3r_over_the_permittivity_along_the_field_pm_per_V": 5.1, "of_the_largest_r": {"light_polarised": "along c", "field": "along c", "electrons_part_pm_per_V": 1.72, "ions_part_pm_per_V": 22.3, "clamped_permittivity_along_the_field": 53.1, "vibrations_that_give_most": [{"frequency_cm-1": 58, "part_pm_per_V": 11.7, "kinetic_energy": "56% on Zn, 22% on O and 18% on Sb"}, {"frequency_cm-1": 105, "part_pm_per_V": 5.21, "kinetic_energy": "60% on Zn, 16% on Sb and 15% on Bi"}, {"frequency_cm-1": 146, "part_pm_per_V": 3.28, "kinetic_energy": "51% on Zn and 38% on Bi"}]}, "of_the_largest_n3r_over_the_permittivity": {"light_polarised": "at θ = 5° from z and φ = −6° from x", "field": "at θ = 52° from z and φ = −10° from x", "refractive_index": 2.16, "r_pm_per_V": 14.8, "electrons_part_pm_per_V": 1.08, "ions_part_pm_per_V": 13.8, "clamped_permittivity_along_the_field": 29.3, "vibrations_that_give_most": [{"frequency_cm-1": 58, "part_pm_per_V": 7.11, "kinetic_energy": "56% on Zn, 22% on O and 18% on Sb"}, {"frequency_cm-1": 105, "part_pm_per_V": 3.18, "kinetic_energy": "60% on Zn, 16% on Sb and 15% on Bi"}]}, "r_pm_per_V": {"r33": -24.0, "r51": -1.57, "r11": -0.32, "r22": -0.27, "r41": -0.09, "r13": 0.01}, "electrons_parts_pm_per_V": {"r33": -1.72, "r51": -0.23, "r11": 0.02, "r22": -0.02, "r41": 0.0, "r13": -0.23}, "ions_parts_pm_per_V": {"r33": -22.3, "r51": -1.34, "r11": -0.35, "r22": -0.24, "r41": -0.09, "r13": 0.25}, "refractive_indices_for_light_polarised": {"across c": 2.135, "along c": 2.16}}, "structure": {"cell": {"a": 5.329, "c": 16.085}, "sites": [["Bi", "3a", 0, 0, 0], ["Zn", "3a", 0, 0, 0.2034], ["Zn", "3a", 0, 0, 0.79], ["Sb", "3a", 0, 0, 0.5177], ["O", "9b", 0.0012, 0.6907, 0.5876], ["O", "9b", 0.0294, 0.3424, 0.1171]], "relaxed_in": "r²SCAN", "starting_structure": "a calculated one from the Alexandria database"}, "ground_state": {"method": "r²SCAN", "program": "dft", "energy_above_hull_meV_per_atom": 60, "magnetic_order": "none"}, "notes_on_the_results": {"notes": ["The electrons' response keeps r²SCAN's own gap, which is about 3.2 eV on its k-mesh, though a mesh can miss the band edges. The cell is clamped, as above its acoustic resonances, so the part that a piezoelectric strain adds is left out.", "The product n³r is largest for about the same light and field as r.", "The remaining notes are on the crystal's structure and ground state.", "Without spin–orbit coupling, a wide gap in r²SCAN of an oxide of Bi is typically within about 10% of the measured edge of absorption."]}, "run_times": {"this_property": ["r²SCAN DFPT Raman tensors and χ⁽²⁾ with their ground state (10 atoms, 3×3×3 k-mesh, 4×4×4 k-mesh for the density and further k-points of its own for the field's response): 76 s on 16 vCPUs (Intel Xeon).", "r²SCAN DFPT Γ-point phonons, permittivity and Born charges with their ground state (10 atoms, 81 k-points, further k-points of its own for the field's response): 14 s on 16 vCPUs (AMD EPYC).", "r²SCAN DFPT Γ-point phonons with their ground state (10 atoms, 320 k-points): 25 s on 16 vCPUs (AMD EPYC).", "Together these used 31 vCPU-minutes."]}}